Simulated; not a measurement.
{"formula": "Sc3Cu4Ge4", "space_group": "Immm", "property": "surface energy and work function", "of": {"face": "(0 0 1)", "terminations": ["Sc, with 2 Cu at 0.59 Å beneath it as cut", "ScGe2, with Sc at 1.69 Å beneath it as cut"]}, "method": {"name": "r²SCAN on a slab", "program": "dft", "known_error": "In our r²SCAN tests, work functions were 0.2 eV too low on average and up to 0.7 (37 faces of 16 crystals), and five elements' mean surface energies within 21% of measurement; compounds' are untested."}, "notes": ["The surface stress is rough: in our test on one face of a metal, it went from 0.8 to 1.9 N/m with the mesh and the thickness.", "The cut breaks 19.2 Sc–Ge (2.88 to 2.91 Å), 15.4 Sc–Cu (3.29 Å), 11.5 Sc–Sc (3.38 to 3.67 Å) and 7.7 Cu–Ge (2.40 Å) bonds per nm², for the two new faces together.", "The slab's two sides differ, so its energy and stress are their means, and any pair of numbers is in the order of the terminations.", "The slab is bare and stoichiometric. A learned potential (PET-OMat) chose its cut and starting positions, from which r²SCAN relaxed it, with its middle held. A reconstruction may have been missed, and no other thickness was tried."], "values": {"mean_surface_energy_J_per_m2": 1.65, "work_function_eV": [3.14, 4.68], "mean_tensile_surface_stress_averaged_over_directions_N_per_m": 1.6, "outer_atoms_move_out_from_slab_middle_A": [{"Sc": -0.13}, {"Sc": -0.09, "Ge": 0.07}]}, "structure": {"cell": {"a": 4.002, "b": 6.508, "c": 13.292}, "sites": [["Sc", "2a", 0, 0, 0], ["Sc", "4j", 0.5, 0, 0.3727], ["Cu", "8l", 0, 0.3064, 0.3281], ["Ge", "4h", 0, 0.1932, 0.5], ["Ge", "4i", 0, 0, 0.2169]], "relaxed_in": "r²SCAN", "starting_structure": "a calculated one from the Materials Project", "slab": {"atoms": 22, "thickness_A": 13.3, "surface_cell": {"a": 4.0, "b": 6.51, "gamma": 90.0}}}, "ground_state": {"method": "r²SCAN", "program": "dft", "energy_above_hull_meV_per_atom": 0, "magnetic_order": "none"}, "notes_on_the_results": {"notes": ["Another cut of this face gives 1.58 J/m², as the mean of its two sides."]}, "run_times": {"this_property": ["The learned potential PET-OMat, first guess at the structure, which DFT may not use (11 atoms): 9 s on 4 vCPUs (Intel Xeon).", "The learned potential PET-OMat, screening and relaxations of candidate slabs, 3 runs (at most 112 atoms): from 72 s (1 face) to 4.0 min (13 faces) on 16 vCPUs, summing to 6.7 min.", "r²SCAN relaxation in a fixed cell, 4 runs (cell with vacuum): from 37 s (22 atoms, 54 k-points, 5 steps) to 2.0 min (55 atoms, 20 k-points, 6 steps) on 16 vCPUs (AMD EPYC), summing to 4.9 min.", "r²SCAN single point, 7 runs: from 29 s (11 atoms, 1,260 k-points) to 2.0 min (44 atoms, 63 k-points, cell with vacuum) on 16 vCPUs (AMD EPYC), summing to 9.1 min.", "r²SCAN single point (11 atoms, 1,296 k-points): 91 s on 4 vCPUs (Intel Xeon 6975P-C).", "Together these used 5.6 vCPU-hours.", "These runs were for 4 cuts of its faces together."]}}